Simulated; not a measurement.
{"formula": "SrScCu2", "space_group": "P4/mmm", "property": "plasma frequency and Fermi velocity", "method": {"name": "r²SCAN", "program": "The DFT code and BoltzTraP2 26.3.1", "known_error": "In our tests on 28 metals, its plasma frequencies missed the measured ones by 13% in the median and were mostly too high, most of all in the magnets Fe and FeSn, at 1.7 and 2.6 times the measured."}, "notes": ["BoltzTraP2 interpolated the bands from 228 irreducible k-points. The sums over the Fermi surface are at 300 K, without spin–orbit coupling. The plasma frequency is Drude's, unscreened. All electrons are taken to have one mean free path λ, which isn't calculated. Correlations that make electrons heavier are left out."], "structure": {"cell": {"a": 3.46, "c": 7.076}, "sites": [["Sr", "1a", 0, 0, 0], ["Sc", "1b", 0, 0, 0.5], ["Cu", "2h", 0.5, 0.5, 0.317]], "relaxed_in": "r²SCAN", "starting_structure": "a calculated one from the Alexandria database"}, "values": {"plasma_frequency_eV": 4.43, "rms_fermi_velocity_1e5_m_per_s": 4.13, "resistivity_times_mean_free_path_1e-16_ohm_m2": 10.9, "lowest_plasma_frequency_eV": 3.76, "highest_plasma_frequency_eV": 4.73, "resistivity_times_mean_free_path_along_best_axis_1e-16_ohm_m2": 9.64, "resistivity_times_mean_free_path_along_worst_axis_1e-16_ohm_m2": 14.7}, "ground_state": {"method": "r²SCAN", "program": "dft", "energy_above_hull_meV_per_atom": 120, "magnetic_order": "none"}, "notes_on_the_results": {"notes": ["The plasma frequency is 4.73 eV in the ab plane and 3.76 along c, with a root mean square of 4.43. On their own k-mesh, these sums have 0.93 states per eV and atom at the Fermi level.", "The resistivity times λ is 9.64 × 10⁻¹⁶ Ω m² in the ab plane and 14.7 along c, with a harmonic mean of 10.9."]}, "run_times": {"this_property": ["r²SCAN single point with band energies, 3 runs (4 atoms, 512 k-points): from 10 s (bands at 105 k-points) to 11 s (bands at 320 k-points) on 4 vCPUs (AMD EPYC), summing to 31 s.", "BoltzTraP2, band interpolation and Boltzmann transport, 2 runs (4 atoms, 4 bands): 7 s (105 irreducible k-points) and 7 s (228 irreducible k-points) on 4 vCPUs (Intel Xeon).", "Together these used 3.0 vCPU-minutes."]}}